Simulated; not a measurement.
{"formula": "CdIn4As4S", "space_group": "R3m", "property": "electronic permittivity and Born charges", "method": {"name": "HSE06 perturbation theory, with the ions held, on the structure from r²SCAN+rVV10", "program": "dft", "known_error": "In our tests of HSE06 on 19 crystals without moments, the electronic permittivity was typically 2% from the measured one, and at worst 35% too low."}, "notes": ["The structure's stability wasn't tested in HSE06."], "caution": "Some of these results are doubtful; see the notes after them.", "values": {"electronic_permittivity": null, "refractive_index": null, "principal_refractive_indices": null, "birefringence": null, "reflectance_below_the_gap": null, "electronic_polarisability_Å3_per_formula_unit": null, "electronic_permittivity_tensor": null, "born_charges_e": null}, "structure": {"cell": {"a": 4.276, "c": 52.257}, "sites": [["Cd", "3a", 0, 0, 0], ["In", "3a", 0, 0, 0.1996], ["In", "3a", 0, 0, 0.3983], ["In", "3a", 0, 0, 0.6003], ["In", "3a", 0, 0, 0.7988], ["As", "3a", 0, 0, 0.1489], ["As", "3a", 0, 0, 0.5496], ["As", "3a", 0, 0, 0.748], ["As", "3a", 0, 0, 0.9504], ["S", "3a", 0, 0, 0.3504]], "relaxed_in": "r²SCAN+rVV10", "starting_structure": "a calculated one from the Materials Project"}, "ground_state": {"method": "r²SCAN+rVV10", "program": "dft", "energy_above_hull_meV_per_atom": 13, "magnetic_order": "none"}, "notes_on_the_results": {"notes": ["The numbers that follow are only as calculated, and are too unsure to count as results. The response to a field didn't converge with the k-points of our usual mesh, and no finer one was run.", "Electronic permittivity ε∞, with the ions held: 9.60 in the plane of a and b and 8.74 along c, with a mean of 9.31. Well below the gap and above the vibrations, the mean gives a refractive index of 3.052, and the birefringence is 0.141, with the lower index for a field along c.", "Born charges in e, as means over directions, with their range over an element's sites: Cd +2.36, In +2.43 to +2.90, As −2.45 to −2.35, S −2.97.", "Where the gap without exact exchange is narrow or closed, as it is here, HSE06's electronic permittivity can be far off.", "The remaining notes are on the crystal's structure and ground state.", "In r²SCAN+rVV10, a gap as narrow as this crystal's is often half the real one, or less."]}, "run_times": {"this_property": ["HSE06 single point (10 atoms, 25 k-points): 34 s on 16 vCPUs (AMD EPYC).", "HSE06 DFPT permittivity and Born charges with their ground state (10 atoms, 25 k-points): 12 min on 16 vCPUs (AMD EPYC).", "Together these used 3.5 vCPU-hours."]}}